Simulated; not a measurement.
{"formula": "Al2IrO6", "space_group": "P4_2/mnm", "property": "band gap", "method": {"name": "HSE06, without phonons or spin–orbit coupling", "program": "dft", "known_error": "In our one test on a magnet of a 4d or 5d metal HSE06's gap was about 2 eV wider than the measured one, and in 44 magnetic insulators of 3d metals it missed by 0.7 eV on average."}, "notes": ["Whether the gap is direct is judged in the zone of the magnetic cell, which is twice as large as the crystal's primitive cell and folds its bands.", "HSE06 with spin–orbit coupling isn't set up here for magnets.", "Spin–orbit coupling, which is left out, may change this gap.", "An atomic sphere holds only a third to three quarters of a 4d or 5d ion's spin.", "The remaining notes are on the crystal's structure and ground state.", "Without a U, r²SCAN can turn an insulating oxide or halide with moments into a metal.", "The magnetic orders were compared without spin–orbit coupling, which is strong on Ir, and can change which is lowest.", "r²SCAN can give a metal moments that are too large, or that the real one lacks, and can choose the wrong order."], "caution": "Some of these results are doubtful; see the notes after them.", "structure": {"cell": {"a": 4.398, "c": 8.812}, "sites": [["Al", "4e", 0, 0, 0.332], ["Ir", "2a", 0, 0, 0], ["O", "4f", 0.3031, 0.3031, 0], ["O", "8j", 0.301, 0.301, 0.3299]], "relaxed_in": "r²SCAN", "starting_structure": "a calculated one from the Alexandria database"}, "values": {"band_gap_eV": 0.99, "gap_type": "indirect", "least_direct_gap_eV": 1.12, "band_gap_with_spin_orbit_eV": null, "sizes_of_the_largest_moments_within_atomic_spheres_μB": {"Ir": 0.38, "O": 0.12}}, "ground_state": {"method": "r²SCAN", "program": "dft", "energy_above_hull_meV_per_atom": 41, "band_gap_eV": 0.0, "band_gap_with_spin_orbit_eV": 0.0, "magnetic_order": "antiferromagnetic"}, "notes_on_the_results": {"notes": ["HSE06 can hold up moments and open a false gap in a compound of a 4d or 5d metal that is really a metal, as many ruthenates and molybdates are.", "The structure was relaxed as a metal's, since r²SCAN leaves it no gap."]}, "run_times": {"this_property": ["HSE06 single point with band energies, 3 runs (36 atoms, 54 k-points, spin-polarised): from 16 min (bands at 8 k-points) to 31 min (bands at 17 k-points) on 16 vCPUs, summing to 64 min.", "HSE06 single point with band energies (36 atoms, 54 k-points, bands at 8 k-points, spin-polarised): 5.3 min on 32 vCPUs (AMD EPYC).", "PBEsol+U single point, 6 runs (36 atoms, 8 k-points, spin-polarised): 11 to 15 s each on 4 vCPUs (AMD EPYC), summing to 77 s.", "PBEsol+U search for the lowest filling of the orbitals (36 atoms, 8 k-points, spin-polarised, light settings): 95 s on 4 vCPUs (AMD EPYC).", "Together these used 20 vCPU-hours."]}}